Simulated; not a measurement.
{"formula": "Ca2Pd6B", "space_group": "P4/mmm", "property": "Bader charges", "method": {"name": "r²SCAN, with Bader's analysis of the density", "program": "our DFT code", "known_error": "In our tests on over 100 crystals, our DFT code's and VASP's mean charges of an element differed by 0.01 e in the median, and by about 0.3 e at most, in perchlorates, where our DFT code's match a calculation with all the electrons."}, "notes": ["Sites are numbered by element in the order of the structure's list, and are given only where an element's atoms differ by 0.05 e or more.", "A Bader charge is not an oxidation state: in a salt it's usually smaller, and in an alloy it also counts how the atoms share the space.", "Our own script averages the atoms' charges, and gives any maximum of the density on a bond between two like atoms of a non-metal or metalloid to those atoms.", "Electrons between the atoms, as in an electride, count as an atom's unless the density has a maximum there."], "values": {"mean_charges_e": {"Ca": 1.35, "Pd": -0.47, "B": 0.12}, "charges_of_unlike_sites_e": {"Pd1": -0.53, "Pd2": -0.44, "Pd3": -0.44}, "mean_basin_volumes_Å3": {"Ca": 11.8, "Pd": 19.1, "B": 6.7}}, "structure": {"cell": {"a": 4.256, "c": 7.994}, "sites": [["Ca", "2g", 0, 0, 0.2598], ["Pd", "2e", 0, 0.5, 0.5], ["Pd", "2f", 0, 0.5, 0], ["Pd", "2h", 0.5, 0.5, 0.2604], ["B", "1c", 0.5, 0.5, 0]], "relaxed_in": "r²SCAN", "starting_structure": "a calculated one, made by putting other elements into a structure from the Materials Project or the Crystallography Open Database and relaxing it with the learned potential PET-OMat"}, "ground_state": {"method": "r²SCAN", "program": "our DFT code", "energy_above_hull_meV_per_atom": 64, "magnetic_order": "none"}, "notes_on_the_results": {"notes": ["The remaining notes are on the crystal's structure and ground state.", "The crystal lies 64 meV per atom above another structure of this formula, one from Alexandria in space group Fm-3m."]}, "run_times": {"this_property": ["Our DFT code, r²SCAN single point with Bader charges (9 atoms, 576 k-points): 42 s on 4 vCPUs (Intel Xeon)."]}}